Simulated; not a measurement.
{"formula": "PtVO4", "space_group": "I4_1md", "property": "altermagnetism and spin splitting", "method": {"name": "r²SCAN", "program": "dft", "known_error": "Its classing of a given order agreed with a second analysis for all 137 antiferromagnets in our tests, so it is as sure as the calculated order and structure."}, "notes": ["These values belong to the calculated collinear order, which may well not be the real one, and another order would have others.", "The values leave out spin–orbit coupling.", "The remaining notes are on the crystal's structure and ground state.", "r²SCAN can choose the wrong magnetic order, or give one to a crystal that really has none."], "caution": "The crystal's structure or ground state is in some doubt; see the notes after the results.", "values": {"is_altermagnet": false, "largest_spin_moment_within_a_sphere_μB": 0.84, "best_other_order_less_best_altermagnet_meV_per_magnetic_atom": -18}, "structure": {"cell": {"a": 6.37, "c": 6.118}, "sites": [["Pt", "4a", 0, 0, 0], ["V", "4a", 0, 0, 0.4966], ["O", "8b", 0, 0.3026, 0.5043], ["O", "8b", 0, 0.3102, 0.9894]], "relaxed_in": "r²SCAN", "starting_structure": "a calculated one from the Open Quantum Materials Database"}, "ground_state": {"method": "r²SCAN", "program": "dft", "energy_above_hull_meV_per_atom": 36, "magnetic_order": "antiferromagnetic"}, "notes_on_the_results": {"notes": ["In the calculated order, spins are opposed in 1/4 of the V–V pairs at 3.53 Å. The real crystal's pattern can be another.", "It isn't an altermagnet, since a translation takes one spin's atoms to the other's, which makes the two spins' bands the same at every k-point. Of the orders that were searched, the best altermagnet lies 18 meV per V higher. That compares the best order of each sort on the structure and k-points of the search's rougher runs, and so leaves out what each gains by relaxing.", "The remaining notes are on the crystal's structure and ground state.", "Without a U, the gap in r²SCAN of a compound with moments on an open d shell can be several times too narrow."]}}